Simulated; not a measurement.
{"formula": "Zr2CoAl8", "space_group": "P4/mmm", "property": "relaxed structure and formation energy", "method": {"name": "r²SCAN", "program": "dft", "known_error": "On alloys and other crystals with few anions or none in our tests, it missed measured formation enthalpies by 0.05 eV per atom and volumes by 1.5% on average. Its competing phases and elements may have used any of our builds. Put on one zero, their energies agreed within 0.13 meV per atom in nine of ten, but about one magnetic run in fifty ended in another state."}, "notes": ["A learned potential took the relaxation's first steps, and DFT finished it. No distortion of lower symmetry was looked for, except any that an order of spins or orbitals brings, so the crystal may be unstable against one.", "The hull is built from a list of measured and predicted phases of these elements, in the same method. Most of those were relaxed by a learned potential and then loosely by DFT, which in a few left the potential's cell as it was.", "In our tests the cohesive energies of 22 transition metals missed by 0.4 eV per atom on average, and a compound carries its elements' errors in proportion.", "The states at the Fermi level are averaged over about 0.1 eV.", "A label such as Al1 counts that element's sites, in the structure's order.", "The formation energy is relative to ω-Zr (lower in r²SCAN than its usual form), ferromagnetic fcc Co (lower in r²SCAN than its usual form) and fcc Al.", "Our list of phases has no other structure of this formula, so none was compared.", "r²SCAN puts the magnetic metals Cr, Fe and Co too low in energy beside many of their compounds, so one that has been made can seem unstable, most of all where that element is among its competing phases. In our tests, the formation energies of CoSb, Co₂P, Zr₂Co, HfCo₂, FeGe, FeSi and Cr₃Si lay about 0.1 to 0.2 eV per atom above measured ones, but those of Pt's alloys with Cr or Fe (CrPt₃, FePt, FePt₃ and Fe₃Pt) lay about as far below."], "structure": {"cell": {"a": 4.089, "c": 10.754}, "sites": [["Zr", "2g", 0, 0, 0.3108], ["Co", "1a", 0, 0, 0], ["Al", "2e", 0, 0.5, 0.5], ["Al", "2h", 0.5, 0.5, 0.308], ["Al", "4i", 0, 0.5, 0.1194]], "relaxed_in": "r²SCAN", "before_relaxation": {"source": "a calculated one from the Alexandria database", "space_group": "P4/mmm", "cell": {"a": 4.113, "c": 10.796}, "sites": [["Zr", "2g", 0, 0, 0.3125], ["Co", "1a", 0, 0, 0], ["Al", "2e", 0, 0.5, 0.5], ["Al", "2h", 0.5, 0.5, 0.308], ["Al", "4i", 0, 0.5, 0.1208]]}}, "values": {"formation_energy_eV_per_atom": -0.502, "energy_above_hull_meV_per_atom": 3, "cohesive_energy_eV_per_atom": 4.58, "band_gap_eV": 0.0, "states_at_fermi_level_per_eV_per_atom": 0.27, "unenhanced_sommerfeld_coefficient_mJ_per_K2_per_mol_of_atoms": 0.65, "density_g_per_cm3": 4.22, "volume_Å3_per_atom": 16.35, "magnetic_order": "none", "dimensions_of_bonding": 3, "is_polar": false, "nearest_neighbours_Å": {"Co–Al": 2.41, "Al–Al": 2.57, "Zr–Al": 2.88}, "neighbours": {"Zr": "12 Al (4 at 2.88, 4 at 2.89 and 4 at 2.90 Å) [cuboctahedron]", "Co": "8 Al at 2.41 Å [cube]", "Al1": "4 Zr at 2.88 Å and 8 Al (4 at 2.89 and 4 at 2.91 Å) [cuboctahedron]", "Al2": "8 Al (4 at 2.88 and 4 at 2.91 Å) and 4 Zr at 2.89 Å [cuboctahedron]", "Al3": "2 Co at 2.41 Å, 7 Al (1 at 2.57, 2 at 2.88 and 4 at 2.89 Å) and 2 Zr at 2.90 Å"}, "shortest_distances_of_other_pairs_Å": {"Zr–Co": 3.34}, "lowest_mixture_of_other_formulas": [{"formula": "ZrCoAl5", "space_group": "P4/mmm", "share_of_atoms": 0.636, "formation_energy_eV_per_atom": -0.494, "structure_is_by_analogy": true}, {"formula": "ZrAl3", "space_group": "I4/mmm", "share_of_atoms": 0.364, "formation_energy_eV_per_atom": -0.525, "structure_is_from": "the Materials Project"}], "energy_above_that_mixture_meV_per_atom": 3}, "notes_on_the_results": {"notes": ["The relaxed crystal is itself among the listed phases, one from Alexandria.", "No lower state came from starting with parallel or opposed spins."]}, "run_times": {"relaxation_and_ground_state": ["The learned potential PET-OMat, first guess at the structure, which DFT may not use (11 atoms): 10 s on 4 vCPUs (Intel Xeon).", "r²SCAN single point, 7 runs: from 4 s (11 atoms, 200 k-points, light settings) to 15 s (22 atoms, 100 k-points, spin-polarised, light settings) on 4 vCPUs, summing to 58 s.", "r²SCAN single point, 3 runs: from 4 s (11 atoms, 486 k-points) to 8 s (22 atoms, 128 k-points, spin-polarised, light settings) on 16 vCPUs (AMD EPYC), summing to 19 s.", "r²SCAN relaxation (11 atoms, 200 k-points, 4 steps): 7 s on 4 vCPUs (AMD EPYC 9R45).", "r²SCAN single point with band energies (11 atoms, 256 k-points, bands at 126 k-points): 8 s on 16 vCPUs (AMD EPYC).", "Together these used 12 vCPU-minutes."]}}